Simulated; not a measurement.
{"formula": "AgPS", "space_group": "Pnma", "property": "point defect", "of": {"defect": "Br on S's site"}, "method": {"name": "HSE06 supercell at one k-point, with the atoms held where r²SCAN left them after a search in PBEsol, and corrected for its size", "program": "VASP 6.6.1, with our DFT code for the band gap and the permittivities, and pydefect 0.10.1 for the correction"}, "notes": ["Only the nearest neighbours are listed, so longer bonds may be left out.", "The remaining notes are on the crystal's structure and ground state.", "r²SCAN puts Cu's and Ag's filled d levels too high, so such a compound's gap is typically 0.6 to 1.1 eV too narrow, and can close."], "caution": "Some of these results are doubtful; see the notes after them.", "structure": {"cell": {"a": 11.992, "b": 3.541, "c": 5.878}, "sites": [["Ag", "4c", 0.1468, 0.25, 0.0913], ["P", "4c", 0.0013, 0.25, 0.3739], ["S", "4c", 0.3428, 0.25, 0.2666]], "relaxed_in": "r²SCAN", "starting_structure": "a calculated one from the Alexandria database"}, "values": {"host_band_gap_eV": 0.89, "stable_charges": [1, 0, -1], "transition_levels": [{"charges": "+1/0", "above_valence_band_eV": 0.49, "below_conduction_band_eV": 0.4}, {"charges": "0/-1", "above_valence_band_eV": 0.6, "below_conduction_band_eV": 0.29}]}, "ground_state": {"method": "r²SCAN", "program": "our DFT code", "energy_above_hull_meV_per_atom": 35, "magnetic_order": "none"}, "notes_on_the_results": {"notes": ["Charges from +1 to −1 were calculated, in a supercell of 72 atoms whose images lie 11.8 Å apart. There, at one mean-value k-point, away from Γ, VASP relaxed twelve defect structures with PBEsol, and then, with r²SCAN, the best at each charge that the defect held. A relaxation stops, often at its first step in the second functional, once it is predicted to gain under 4 meV more in the first or 8 meV in the second, and that gain is counted. One that runs out of steps may have up to 50 meV left. The size correction (after Kumagai and Oba) uses a static permittivity of 9.6 to 10.6 by axis, from our DFT code's perturbation theory with r²SCAN. That functional gives this crystal a direct gap of only 0.49 eV, so the permittivity is a rough one, from a coarse k-mesh that avoids the points of high symmetry.", "VASP then ran HSE06 on three of the defect's structures and on the perfect cell, with the atoms held. Those are the states that were stable in r²SCAN or might become so, and the hybrid hasn't tested any other charge. The valence-band top is the perfect cell's highest level, moved by r²SCAN's step from its k-point to the true top, and the gap of 0.9 eV is HSE06's by our DFT code.", "As the Fermi level rises through the gap, the defect's charge goes from +1 to 0, then −1. (+1/0) lies 0.49 eV above the valence-band top and 0.40 eV below the conduction-band bottom. (0/−1) lies 0.60 eV above the valence-band top and 0.29 eV below the conduction-band bottom.", "Counting from the valence-band top, the study from r²SCAN's energies, in the same gap, has (+1/0) at 0.41 eV; (0/−1) at 0.60 eV.", "At a charge of +1, it has 1 P at 2.30 Å, where S had 1 P at 2.07 Å. At a charge of 0, with one unpaired electron and 73% of the atoms' spin on one P and one Br, it has 3 Ag at 2.69 to 2.80 Å and 1 P at 2.84 Å, where S had 1 P at 2.07 Å and 3 Ag at 2.57 to 2.61 Å, and lies 0.4 Å off the site. At a charge of −1, it has 3 Ag at 2.68 to 2.72 Å and 1 P at 3.19 Å, where S had 1 P at 2.07 Å and 3 Ag at 2.57 to 2.61 Å (of which 1 P is now 3.28 Å away), and lies 1.2 Å off the site.", "The charge 0 is stable by only 0.05 eV, which is within this method's error, so it may not be stable at all."], "on_the_method": {"known_error": "Twenty donors' levels were 0.13 eV from measured ones on average, but the eight deeper than 0.1 eV were 0.3 off and the worst 1.2."}}, "run_times": {"this_property": ["Our DFT code, r²SCAN single point (12 atoms, 48 k-points): 8 s on 4 vCPUs (AMD EPYC).", "Our DFT code, HSE06 single point with band energies (12 atoms, 64 k-points, bands at 1 k-point): 65 s on 16 vCPUs (AMD EPYC).", "Our DFT code, HSE06 single point (12 atoms, 64 k-points): 46 s on 16 vCPUs (AMD EPYC).", "Our DFT code, r²SCAN single point with band energies (12 atoms, 120 k-points, bands at 4 k-points): 10 s on 4 vCPUs (AMD EPYC).", "Our DFT code, r²SCAN DFPT permittivity and Born charges with their ground state (12 atoms, 30 k-points): 1.8 min on 16 vCPUs (AMD EPYC).", "Our DFT code, r²SCAN DFPT Γ-point phonons with their ground state (12 atoms, 30 k-points): 6.3 min on 16 vCPUs (AMD EPYC).", "pydefect, finite-size charge corrections, 13 runs: 2 to 3 s each on 4 vCPUs (AMD EPYC), summing to 36 s.", "Its runs, timed or not, include those on the perfect crystal, and the semilocal search for the defect's structures."]}}